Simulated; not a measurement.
{"material": "amorphous SiO₂/largely crystalline HfO₂ with an oxide layer of 50% Nb and 50% Ta", "family": "dipole layers between amorphous silica and largely crystalline hafnia", "design": {"dopant": "Nb", "codopant": "Ta", "share": 50}, "added_cations_1e14_per_cm2": {"Nb": 3.63, "Ta": 3.63}, "method": "Learned potentials made this structure. NEP89 quenched the two films, and PET-MAD relaxed them, and then, with every mass set to 25 u, melted the middle of the stack at 5000 K, held it at 3200 K for 4.5 ps, cooled it to 1400 K in 9 ps and then to 100 K, and relaxed it. r²SCAN at 500 eV (PAW, Γ point, dipole correction) then relaxed it for up to 12 steps, towards 0.12 eV/Å. Atoms tagged 0 stayed where the potentials put them, and those tagged 2 moved as one body. The undoped stacks' and crystalline oxides' values were calculated beforehand in the DFT code, with the same PAW files. A threshold shift is the vacuum step of a blank, which is the same stack with a layer of HfO₂, less this stack's.", "check_against_measurements": "This method missed its check: for six elements, differences between mean shifts were 0.32 V off, where 0.25 was allowed and predicting no change gives 0.44. That supports a large change's direction, and not its size. The other quantities are unchecked. No measured shift was compared for Nb.", "limits": "There is no silicon channel, gate metal or fixed charge, and the layer was put at the interface by hand. The potentials have no explicit long-range electrostatics. PET-MAD's energies favour large dipoles more than r²SCAN's do, so it probably exaggerates differences between layers. The slab's free faces can set its gap. The melt's height is fixed by an assumed volume for each oxide, which the added thickness mostly repeats.", "note": "This is one small glass. Its step scatters from glass to glass by 0.6 to 1.2 V, depending on the layer, so only the mean of many is a prediction. A state's shares are as the DFT code divides it among the atoms, and another division would give other shares.", "zero_of_the_shifts": "The blank only adds HfO₂ to HfO₂, which should shift nothing, yet its vacuum step lies 0.26 ± 0.05 V from that of the stack with no layer, for an unknown cause. So the zero of these shifts is unsure by about that much, and those from the blank were mostly more negative than the measured ones. This layer's mean shift is negative from the blank and positive from the stack with no layer, so the calculation doesn't show which way it moves a threshold.", "threshold_shift_of_all_cells_V": {"mean": -0.201, "standard_error": 0.067, "cells": 128, "mean_from_the_stack_with_no_layer": 0.063}, "r2SCAN": {"vacuum_step_hafnia_less_silica_eV": -1.373, "slab_gap_eV": 3.015, "highest_filled_state_shares": {"Si": 0.0, "O": 0.95, "Hf": 0.05, "Ta": 0.0, "Nb": 0.0}, "lowest_empty_state_shares": {"Si": 0.0, "O": 0.33, "Hf": 0.05, "Ta": 0.02, "Nb": 0.6}, "threshold_shift_V": 0.521, "largest_force_left_eV_per_angstrom": 0.085, "dopants": {"Nb": {"effective_coordination_number": 4.84, "oxygen_bond_angstrom": 1.918, "share_of_its_oxygens_on_Si": 0.17, "share_of_its_oxygens_on_Hf": 0.39}, "Ta": {"effective_coordination_number": 5.03, "oxygen_bond_angstrom": 1.947, "share_of_its_oxygens_on_Si": 0.11, "share_of_its_oxygens_on_Hf": 0.42}}, "Si_O_Si_bridges": 45, "oxygens_on_one_Si": 6, "O_O_bonds": 0}, "structure_from_the_learned_potentials": {"cell_angstrom": [10.5, 10.5, 30.0], "elements": "Si O Si O O O O O O Si O O O O Si Si O Si O Si O O O O Si O Si Si O O Si O O Si Si Si O O O Si O Si O O O Si Si Si Si O O O O O O O O O O O Si Si O O Si O O Si O O O O O O O Hf Hf O O Hf O O O Hf O O Hf O Hf O O Hf O Hf O O Hf Hf O O Hf O O Hf O O O O Hf Hf Hf O O O O O Hf O Hf O O O O O O O O Hf Hf O O O Hf Hf Hf O O O O O O Hf Hf O O O O O Ta O O O Nb O O Ta O O Nb O Ta O O O O Ta Nb O O O Nb O", "tags": "0001010000110101000111100111100111110110010100100001100100011101111000111121211111212121212121111122121121212222111221222221121112212212122212221111111111111111111111111111", "positions_angstrom": [[9.522, 5.212, 6.496], [1.116, 10.161, 7.706], [8.882, 2.516, 6.489], [2.754, 1.94, 12.044], [2.77, 6.05, 5.663], [8.168, 2.6, 12.767], [8.828, 3.955, 5.712], [6.67, 3.954, 9.062], [2.35, 8.626, 5.781], [1.227, 9.735, 6.117], [0.547, 5.876, 11.622], [8.821, 5.302, 12.554], [7.623, 1.512, 6.222], [4.563, 8.199, 10.221], [9.323, 7.994, 6.436], [3.012, 4.818, 9.255], [2.025, 3.406, 5.401], [4.542, 7.228, 8.946], [2.175, 1.933, 7.452], [2.979, 2.358, 10.526], [8.484, 1.276, 10.569], [0.152, 1.137, 9.27], [2.229, 0.059, 14.152], [5.944, 7.46, 8.128], [6.15, 8.318, 6.748], [0.09, 8.792, 15.9], [9.522, 5.58, 11.146], [9.876, 8.039, 9.553], [2.758, 0.931, 9.758], [8.635, 5.38, 7.863], [1.447, 2.0, 5.994], [5.885, 9.723, 14.597], [6.191, 2.248, 11.02], [5.439, 10.434, 13.262], [8.002, 4.121, 13.267], [2.949, 1.434, 13.578], [1.71, 0.561, 5.274], [4.288, 3.023, 9.755], [1.573, 0.231, 17.192], [3.375, 7.465, 6.232], [9.518, 6.581, 5.653], [7.456, 1.576, 11.744], [7.717, 8.217, 6.328], [4.419, 5.676, 9.5], [3.365, 7.484, 7.857], [2.111, 4.739, 6.377], [1.584, 6.866, 10.865], [8.258, 4.146, 8.839], [6.875, 0.624, 7.388], [3.033, 4.495, 7.673], [9.944, 7.774, 7.942], [4.565, 1.255, 13.664], [2.316, 2.596, 14.48], [5.924, 9.937, 6.84], [8.842, 2.826, 8.087], [9.276, 9.424, 10.054], [4.935, 7.755, 5.776], [0.576, 4.932, 6.876], [10.242, 9.147, 5.747], [0.852, 8.137, 10.214], [9.188, 0.394, 9.428], [5.836, 2.658, 9.516], [5.98, 1.523, 8.38], [9.027, 6.874, 10.306], [4.229, 8.016, 11.796], [9.104, 4.309, 10.214], [6.836, 0.302, 12.503], [1.67, 0.915, 8.604], [10.326, 1.927, 6.117], [8.086, 10.448, 8.233], [2.006, 6.049, 9.557], [2.719, 7.405, 11.888], [6.715, 0.723, 19.295], [3.064, 9.189, 19.055], [1.421, 4.72, 24.722], [1.443, 10.461, 19.325], [8.426, 6.165, 23.192], [8.458, 1.281, 21.078], [8.659, 6.384, 21.022], [10.199, 7.868, 20.57], [8.348, 10.062, 17.454], [1.412, 1.203, 21.032], [6.669, 2.329, 22.716], [10.136, 2.643, 20.585], [1.415, 2.276, 24.659], [0.838, 3.855, 16.311], [3.17, 3.572, 24.298], [1.5, 6.453, 21.056], [6.671, 3.579, 24.302], [5.149, 5.341, 17.565], [4.924, 9.97, 24.718], [3.142, 2.532, 20.642], [10.168, 7.572, 22.701], [3.203, 7.881, 20.608], [5.446, 7.81, 18.456], [2.981, 8.376, 16.381], [8.613, 0.008, 19.418], [4.735, 10.396, 19.246], [6.674, 10.299, 22.905], [8.427, 9.977, 24.716], [6.569, 2.386, 20.58], [3.174, 5.043, 22.906], [10.205, 1.26, 19.135], [6.608, 7.611, 20.335], [10.171, 10.298, 22.895], [10.396, 6.467, 19.098], [3.169, 2.322, 22.711], [8.314, 3.711, 20.438], [4.924, 0.913, 23.196], [10.174, 8.826, 24.284], [1.422, 0.91, 23.184], [10.163, 2.326, 22.705], [1.382, 8.994, 20.851], [1.351, 3.744, 20.914], [5.106, 10.285, 17.303], [8.422, 2.284, 24.668], [4.924, 6.161, 23.195], [8.062, 4.319, 17.525], [3.176, 8.824, 24.289], [6.684, 7.577, 22.71], [3.178, 7.57, 22.706], [3.176, 10.295, 22.898], [4.918, 4.722, 24.726], [5.067, 8.954, 20.7], [8.272, 8.91, 20.604], [1.424, 7.529, 24.654], [3.087, 3.931, 19.117], [1.49, 5.159, 19.481], [6.671, 10.362, 16.256], [8.434, 7.533, 24.667], [6.673, 5.05, 22.913], [8.148, 7.248, 18.475], [8.422, 0.917, 23.19], [1.423, 6.156, 23.188], [4.808, 5.009, 19.552], [4.917, 2.279, 24.672], [3.662, 4.855, 14.167], [4.929, 7.53, 24.665], [8.423, 4.727, 24.723], [10.173, 5.043, 22.902], [4.835, 6.467, 21.046], [6.679, 8.827, 24.294], [10.17, 3.573, 24.294], [1.425, 9.97, 24.709], [10.258, 4.091, 18.908], [8.773, 4.06, 14.739], [6.476, 4.592, 13.032], [5.094, 6.996, 15.483], [6.07, 3.521, 16.872], [3.168, 6.487, 19.038], [9.705, 6.316, 16.364], [4.871, 1.161, 21.026], [8.65, 5.352, 19.325], [6.286, 4.692, 15.434], [5.156, 6.981, 12.635], [5.291, 5.708, 14.07], [4.904, 3.646, 21.032], [4.179, 3.127, 16.481], [2.743, 4.018, 15.725], [6.792, 1.906, 16.231], [4.258, 7.035, 17.185], [6.752, 5.632, 19.684], [10.237, 9.152, 18.887], [3.151, 1.196, 19.138], [7.692, 8.351, 15.877], [9.04, 8.201, 17.026], [9.579, 4.528, 16.33], [2.792, 5.689, 16.564], [4.442, 9.501, 12.384], [2.123, 3.674, 10.118], [1.758, 9.623, 15.81], [5.935, 3.24, 18.789]]}, "structure_after_r2SCAN": {"cell_angstrom": [10.5, 10.5, 30.0], "elements": "Si O Si O O O O O O Si O O O O Si Si O Si O Si O O O O Si O Si Si O O Si O O Si Si Si O O O Si O Si O O O Si Si Si Si O O O O O O O O O O O Si Si O O Si O O Si O O O O O O O Hf Hf O O Hf O O O Hf O O Hf O Hf O O Hf O Hf O O Hf Hf O O Hf O O Hf O O O O Hf Hf Hf O O O O O Hf O Hf O O O O O O O O Hf Hf O O O Hf Hf Hf O O O O O O Hf Hf O O O O O Ta O O O Nb O O Ta O O Nb O Ta O O O O Ta Nb O O O Nb O", "tags": "0001010000110101000111100111100111110110010100100001100100011101111000111121211111212121212121111122121121212222111221222221121112212212122212221111111111111111111111111111", "positions_angstrom": [[9.522, 5.212, 6.496], [1.116, 10.161, 7.706], [8.882, 2.516, 6.489], [2.702, 1.98, 12.091], [2.77, 6.05, 5.663], [8.13, 2.629, 12.813], [8.828, 3.955, 5.712], [6.67, 3.954, 9.062], [2.35, 8.626, 5.781], [1.227, 9.735, 6.117], [0.53, 5.863, 11.638], [8.755, 5.311, 12.542], [7.623, 1.512, 6.222], [4.573, 8.162, 10.261], [9.323, 7.994, 6.436], [3.002, 4.827, 9.254], [2.025, 3.406, 5.401], [4.542, 7.228, 8.946], [2.175, 1.933, 7.452], [2.961, 2.365, 10.56], [8.494, 1.252, 10.619], [0.14, 1.149, 9.252], [2.203, 0.19, 14.305], [5.944, 7.46, 8.128], [6.15, 8.318, 6.748], [0.073, 8.931, 16.087], [9.503, 5.576, 11.154], [9.887, 8.039, 9.555], [2.719, 0.936, 9.796], [8.635, 5.38, 7.863], [1.447, 2.0, 5.994], [5.854, 9.863, 14.72], [6.217, 2.271, 11.025], [5.408, 10.47, 13.33], [7.96, 4.153, 13.322], [2.929, 1.527, 13.648], [1.71, 0.561, 5.274], [4.284, 2.987, 9.777], [1.585, 0.369, 17.363], [3.375, 7.465, 6.232], [9.518, 6.581, 5.653], [7.451, 1.583, 11.78], [7.717, 8.217, 6.328], [4.414, 5.669, 9.493], [3.365, 7.484, 7.857], [2.111, 4.739, 6.377], [1.577, 6.854, 10.886], [8.258, 4.146, 8.839], [6.875, 0.624, 7.388], [3.033, 4.495, 7.673], [9.944, 7.774, 7.942], [4.54, 1.312, 13.671], [2.37, 2.732, 14.552], [5.924, 9.937, 6.84], [8.842, 2.826, 8.087], [9.295, 9.427, 10.048], [4.935, 7.755, 5.776], [0.576, 4.932, 6.876], [10.242, 9.147, 5.747], [0.856, 8.13, 10.233], [9.182, 0.401, 9.44], [5.836, 2.656, 9.522], [5.98, 1.523, 8.38], [9.037, 6.878, 10.311], [4.232, 8.01, 11.847], [9.102, 4.307, 10.214], [6.794, 0.325, 12.542], [1.67, 0.915, 8.604], [10.326, 1.927, 6.117], [8.086, 10.448, 8.233], [1.996, 6.055, 9.566], [2.724, 7.38, 11.904], [6.695, 0.871, 19.503], [3.054, 9.334, 19.253], [1.406, 4.886, 24.92], [1.43, 10.604, 19.507], [8.411, 6.331, 23.39], [8.45, 1.426, 21.273], [8.655, 6.52, 21.202], [10.178, 8.008, 20.754], [8.292, 10.192, 17.653], [1.397, 1.354, 21.222], [6.654, 2.496, 22.914], [10.124, 2.784, 20.778], [1.399, 2.443, 24.857], [0.763, 3.996, 16.393], [3.155, 3.738, 24.496], [1.484, 6.605, 21.243], [6.656, 3.745, 24.5], [5.119, 5.449, 17.742], [4.909, 10.137, 24.916], [3.131, 2.676, 20.839], [10.153, 7.738, 22.899], [3.184, 8.021, 20.79], [5.419, 7.87, 18.658], [2.943, 8.505, 16.556], [8.586, 0.151, 19.606], [4.722, 10.547, 19.438], [6.659, 10.465, 23.103], [8.412, 10.143, 24.914], [6.56, 2.536, 20.774], [3.159, 5.209, 23.104], [10.187, 1.391, 19.33], [6.589, 7.738, 20.53], [10.156, 10.464, 23.092], [10.377, 6.606, 19.278], [3.154, 2.488, 22.908], [8.296, 3.853, 20.611], [4.909, 1.08, 23.394], [10.159, 8.992, 24.482], [1.407, 1.077, 23.381], [10.148, 2.492, 22.902], [1.351, 9.145, 21.026], [1.336, 3.892, 21.121], [5.118, 10.344, 17.497], [8.407, 2.45, 24.866], [4.909, 6.328, 23.393], [8.054, 4.448, 17.685], [3.16, 8.991, 24.486], [6.669, 7.744, 22.908], [3.163, 7.737, 22.904], [3.161, 10.461, 23.096], [4.903, 4.889, 24.924], [5.064, 9.1, 20.87], [8.252, 9.042, 20.771], [1.408, 7.695, 24.852], [3.078, 4.074, 19.334], [1.473, 5.291, 19.681], [6.64, 10.474, 16.4], [8.419, 7.7, 24.864], [6.658, 5.216, 23.11], [8.129, 7.351, 18.632], [8.407, 1.084, 23.388], [1.408, 6.323, 23.386], [4.801, 5.158, 19.741], [4.902, 2.446, 24.87], [3.635, 5.011, 14.346], [4.914, 7.696, 24.862], [8.408, 4.894, 24.921], [10.158, 5.21, 23.1], [4.807, 6.616, 21.242], [6.664, 8.993, 24.492], [10.154, 3.74, 24.492], [1.41, 10.137, 24.907], [10.248, 4.221, 19.124], [8.734, 4.151, 14.794], [6.426, 4.619, 13.205], [5.063, 7.113, 15.65], [6.011, 3.654, 17.052], [3.132, 6.63, 19.214], [9.639, 6.431, 16.512], [4.853, 1.312, 21.226], [8.646, 5.49, 19.483], [6.294, 4.829, 15.625], [5.146, 7.009, 12.743], [5.283, 5.807, 14.242], [4.903, 3.799, 21.219], [4.127, 3.25, 16.647], [2.69, 4.128, 15.863], [6.734, 2.024, 16.423], [4.227, 7.151, 17.354], [6.742, 5.766, 19.885], [10.208, 9.279, 19.049], [3.139, 1.34, 19.33], [7.696, 8.515, 16.038], [9.03, 8.346, 17.207], [9.497, 4.649, 16.409], [2.789, 5.776, 16.743], [4.432, 9.495, 12.461], [2.128, 3.687, 10.132], [1.74, 9.765, 15.975], [5.928, 3.371, 18.97]]}, "run_times": ["melt and quench of 2 cells with the learned potential PET-MAD, 64 runs (172 atoms): 2,566 to 5,999 s each on 4 vCPUs (AMD EPYC, Intel Xeon).", "r²SCAN relaxation, 128 runs (172 atoms): 135 to 1,030 s each on 16 vCPUs (AMD EPYC, Intel Xeon).", "HSE06 single point, 4 runs (172 atoms): 442 to 1,088 s each on 16 vCPUs (AMD EPYC, Intel Xeon)."]}